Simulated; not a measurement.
{"formula": "AgGaO2", "space_group": "R-3m", "property": "the elastic constants, and the bulk, shear and Young's moduli, in a hybrid", "method": {"name": "small strains in a hybrid, starting from the crystal as relaxed in r²SCAN0", "program": "dft", "run_in": "r²SCAN0", "as_run": ["The DFT code strained the relaxed crystal in r²SCAN0. Its stresses are corrected for a coarse k-mesh by runs of r²SCAN."], "in_general": "The crystal is strained slightly along each independent direction, in the hybrid that relaxed it and its own magnetic order. Each cell's atoms are relaxed on a coarse k-mesh, and r²SCAN's change of stress on a fine one corrects for that, except in a magnetic or correlated insulator, or where a strain nearly closes r²SCAN's gap. The moduli are Hill's means at 0 K. The DFT code relaxes the crystal and each strained cell's atoms, and gives the stresses. Our own scripts combine them and fit the constants."}, "notes": ["The DFT code strained the relaxed crystal in r²SCAN0. Its stresses are corrected for a coarse k-mesh by runs of r²SCAN."], "caution": "Some of these results are doubtful; see the notes after them.", "structure": {"cell": {"a": 2.968, "c": 18.495}, "sites": [["Ag", "3a", 0, 0, 0], ["Ga", "3b", 0, 0, 0.5], ["O", "6c", 0, 0, 0.1129]], "relaxed_in": "r²SCAN0", "starting_structure": "a calculated one from the Open Quantum Materials Database"}, "values": {"bulk_modulus_in_GPa": 171, "shear_modulus_in_GPa": 48, "Young's_modulus_in_GPa": 132}, "notes_on_the_results": {"notes": ["Elastic constants in GPa (atoms relaxed under strains of about 1%, x along a and y in the plane of a and b): C₁₁ = 279, C₁₂ = 101, C₁₃ = 83.4, C₃₃ = 486, C₄₄ = 10.4, C₁₄ = 1.9.", "A polycrystal, by Hill's mean: bulk modulus 171 GPa, shear modulus 48.1 GPa, Young's modulus 132 GPa, Poisson's ratio 0.37. The crystal is so anisotropic that the mean is only a rough guide, since Reuss's and Voigt's bounds put the shear modulus between 22.6 and 73.7 GPa.", "Held at r²SCAN0's lattice and not its own, and with its atoms relaxed, r²SCAN gives a bulk modulus of 174 GPa and a shear modulus of 46.8 GPa."]}, "run_times": {"this_calculation": ["r²SCAN relaxation in a fixed cell for the elastic constants, 5 runs (4 atoms, 400 k-points): from 5 s to 11 s (both of those: 3 steps) on 4 vCPUs, summing to 41 s.", "r²SCAN0 relaxation in a fixed cell for the elastic constants, 4 runs (4 atoms, 100 k-points): from 5 s (3 steps) to 8 s (2 steps) on 16 vCPUs, summing to 26 s.", "r²SCAN single point for the elastic constants, 8 runs (4 atoms): from 3 s (100 k-points) to 4 s (400 k-points) on 4 vCPUs (AMD EPYC), summing to 28 s.", "Together these used 12 vCPU-minutes."]}}